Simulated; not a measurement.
{"formula": "La2MgN", "space_group": "Imma", "property": "orbital make-up of the electronic states", "method": {"name": "r²SCAN+rVV10, with Löwdin's projections of the states", "program": "our DFT code", "known_error": "In our tests on 61 crystals, our DFT code and VASP agreed within 0.05 eV on a centre and 1 point on a share nine times in ten, but another choice of orbitals often changes a share by 10 to 60% of itself, and typically moves a centre by 0.1 eV, or by 0.3 for an early metal's d and 0.7 for a metal's p."}, "notes": ["Our DFT code projects the states on free atoms' orbitals, made orthogonal by Löwdin's method, and our own script averages over energy, so counts and shares are approximate.", "A shell's centre is the mean energy of the middle 80% of its filled states, over all its element's atoms, and its marks are the means around their 10% and 90% points. Its count includes its share of the bonds, so a formally empty shell has one too.", "What a shell has below the lowest energy that is counted, as in the 2s bands of N, O and F, is left out, so its count can be short.", "Energies are from the Fermi level, and states are counted down to −12 eV. A shell may have gaps between its marks, so its centre is a mean and needn't be a level. Weight in a distant band can pull a mark far out, and the centre too.", "Densities of states are of both spins, and are converged to about 5%, except beside narrow peaks and in dips. Those at the Fermi level are averaged over about 0.1 eV, so beside a steep edge they take in its tail.", "The rest of the states lies in shells that aren't named, such as most elements' outer s, or in no orbital, as between the atoms. Most metals' empty p shells aren't projected on, so their neighbours' counts and shares take in part of that weight.", "The d shell of La is wide enough to take in part of the neighbours' states, so its weight in the filled states and at the Fermi level can be too high.", "The f shell of La is empty in the free atom, so its count is mixed in from other states, and its weight in the filled states and at the Fermi level depends much on the projection."], "caution": "The crystal's structure or ground state is in some doubt; see the notes after the results.", "structure": {"cell": {"a": 5.393, "b": 7.721, "c": 10.614}, "sites": [["La", "4a", 0, 0, 0], ["La", "4e", 0, 0.25, 0.3541], ["Mg", "4e", 0, 0.25, 0.6856], ["N", "4e", 0, 0.25, 0.1389]], "relaxed_in": "r²SCAN+rVV10", "starting_structure": "a calculated one from the Alexandria database"}, "values": {"filled_shells": {"La 5d": {"electrons_per_atom": 1.9, "centre_eV": -1.8, "lower_mark_eV": -3.7, "upper_mark_eV": -0.2}, "La 4f": {"electrons_per_atom": 0.2, "centre_eV": -2.16, "lower_mark_eV": -3.6, "upper_mark_eV": -0.3}, "N 2p": {"electrons_per_atom": 3.8, "centre_eV": -2.98, "lower_mark_eV": -3.9, "upper_mark_eV": -2.0}}, "states_at_the_fermi_level_per_eV_per_atom": 0.84, "mean_states_per_eV_per_atom_in_ranges_from_the_fermi_level": {"−1.5 to 0 eV": 0.52, "−0.3 to 0 eV": 0.73, "0 to 0.3 eV": 0.83, "0 to 1.5 eV": 0.74}, "shares_at_the_fermi_level_percent": {"La 5d": 69, "La 4f": 5, "N 2p": 2, "the rest": 24}, "states_at_the_fermi_level_per_eV_per_atom_of_its_element": {"La 5d": 1.15, "La 4f": 0.085, "N 2p": 0.081}}, "ground_state": {"method": "r²SCAN+rVV10", "program": "our DFT code", "energy_above_hull_meV_per_atom": 115, "magnetic_order": "ferromagnetic", "kind_of_order_is_decided_in_this_method": false}, "notes_on_the_results": {"notes": ["Within 1.5 eV of the Fermi level the density of states, per eV and atom and averaged over about 0.1 eV, is highest (1.08) at the upper end of that range. Within 1.5 eV of the Fermi level it is lowest (0.20) at −1.40 eV.", "The remaining notes are on the crystal's structure and ground state.", "The magnetic order is undecided, since the lowest states are too close to rank with confidence. DFT often gives a metal weak moments that the real one lacks, so this one's may not be real."]}, "run_times": {"this_property": ["Our DFT code, r²SCAN+rVV10 single point with density of states (8 atoms, 8×8×8 k-mesh, 15×15×15 k-mesh for the density of states, spin-polarised): 2.2 min on 16 vCPUs (Intel Xeon)."]}}